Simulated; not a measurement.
{"formula": "SrY2O4", "space_group": "Cmcm", "property": "point defect", "of": {"defect": "Mn on Y's site"}, "method": {"name": "HSE06 supercell at one k-point, with the atoms held where r²SCAN left them after a search in PBEsol, and corrected for its size", "program": "VASP 6.6.1, with our DFT code for the band gap and the permittivities, and pydefect 0.10.1 for the correction", "known_error": "Twelve levels of V to Ni in five semiconductors, none an oxide or halide, lay 0.2 eV too near the valence band on average and up to 0.75."}, "notes": ["Charges from +4 to −2 were calculated, in a supercell of 70 atoms whose images lie 10.1 Å apart. There, at one mean-value k-point, away from Γ, VASP relaxed 43 defect structures with PBEsol, and then, with r²SCAN, the best at each charge that the defect held. A relaxation stops, often at its first step in the second functional, once it is predicted to gain under 4 meV more in the first or 8 meV in the second, and that gain is counted. One that runs out of steps may have up to 50 meV left. The size correction (after Kumagai and Oba) uses a static permittivity of 16.2 to 19.2 by axis.", "Only the nearest neighbours are listed, so longer bonds may be left out.", "The remaining notes are on the crystal's structure and ground state.", "The gap in r²SCAN is typically 20 to 30% too narrow, by our tests."], "caution": "Some of these results are doubtful; see the notes after them.", "structure": {"cell": {"a": 3.363, "b": 11.15, "c": 11.096}, "sites": [["Sr", "4c", 0, 0.1128, 0.25], ["Y", "8f", 0, 0.3669, 0.0727], ["O", "4a", 0, 0, 0], ["O", "4c", 0, 0.4545, 0.25], ["O", "8f", 0, 0.2645, 0.6087]], "relaxed_in": "r²SCAN", "starting_structure": "a calculated one from the Alexandria database"}, "values": {"host_band_gap_eV": 4.7, "stable_charges": [1, 0, -1], "transition_levels": [{"charges": "+1/0", "above_valence_band_eV": 1.36, "below_conduction_band_eV": 3.34}, {"charges": "0/-1", "above_valence_band_eV": 2.57, "below_conduction_band_eV": 2.13}]}, "ground_state": {"method": "r²SCAN", "program": "our DFT code", "energy_above_hull_meV_per_atom": 32, "magnetic_order": "none"}, "notes_on_the_results": {"notes": ["VASP then ran HSE06 on seven of the defect's structures and on the perfect cell, with the atoms held. Those are the states that were stable in r²SCAN or might become so, with any other spin that lay lowest in PBEsol but that neither of the two could hold, and the hybrid hasn't tested any other charge. The valence-band top is the perfect cell's highest level, moved by r²SCAN's step from its k-point to the true top, and the gap of 4.7 eV is HSE06's by our DFT code.", "As the Fermi level rises through the gap, the defect's charge goes from +1 to 0, then −1. (+1/0) lies 1.36 eV above the valence-band top and 3.34 eV below the conduction-band bottom. (0/−1) lies 2.57 eV above the valence-band top and 2.13 eV below the conduction-band bottom.", "Counting from the valence-band top, the study from r²SCAN's energies, in the same gap, has (+2/+1) at 0.42 eV; (+1/0) at 1.94 eV; (0/−1) at 2.97 eV.", "At a charge of +1, with three unpaired electrons and 94% of the atoms' spin on one Mn, it has 6 O at 1.84 to 2.49 Å, where Y had 6 O at 2.20 to 2.38 Å. At a charge of 0, with four unpaired electrons and 96% of the atoms' spin on one Mn, it has 4 O at 1.89 to 2.01 Å, where Y had 6 O at 2.20 to 2.38 Å (of which 2 O are now 2.76 Å away), and lies 0.3 Å off the site. At a charge of −1, with five unpaired electrons and 96% of the atoms' spin on one Mn, it has 4 O at 2.06 to 2.20 Å, where Y had 6 O at 2.20 to 2.38 Å (of which 2 O are now 2.72 Å away).", "In HSE06 some of the charge is in a band at a charge of −2, so that state is left out.", "At a charge of −1 and −2 at least one starting structure didn't settle, or rearranged the whole cell, and is left out. Where Mn has a partly filled d or f shell, its levels are less sure, since its structures and spins come from semilocal functionals, and a hybrid too can misplace such a shell. Not every starting structure settled in the search for a distortion that traps an electron at a charge of +4, so a lower state at a charge of +3 may have been missed.", "HSE06 often makes so wide a gap too narrow, by a few tenths of an eV or, in the widest, by over 2 eV, so levels may lie further from one edge or both than is given, and one just inside the true gap may be missed.", "The remaining notes are on the crystal's structure and ground state.", "The crystal lies 32 meV per atom above another structure of this formula, a measured one (COD 2002282) in space group Pnma."]}, "run_times": {"this_property": ["Our DFT code, r²SCAN single point (14 atoms, 48 k-points): 9 s on 4 vCPUs (AMD EPYC).", "Our DFT code, HSE06 single point with band energies (14 atoms, 24 k-points, bands at 1 k-point): 30 s on 16 vCPUs (AMD EPYC).", "Our DFT code, r²SCAN single point with band energies (14 atoms, 96 k-points, bands at 4 k-points): 13 s on 4 vCPUs (AMD EPYC).", "Our DFT code, r²SCAN DFPT Γ-point phonons, permittivity and Born charges with their ground state (14 atoms, 48 k-points, further k-points of its own for the field's response): 28 s on 16 vCPUs (AMD EPYC).", "pydefect, finite-size charge corrections, 48 runs: 2 to 4 s each on 4 vCPUs, summing to 1.8 min.", "Its runs, timed or not, include those on the perfect crystal, and the semilocal search for the defect's structures."]}}